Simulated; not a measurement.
{"material": "amorphous Al₈₄Ta₁₆ oxide", "family": "amorphous high-κ oxides", "design": {"base": "Al", "second": "Ta", "second_percent": 16, "third": null, "third_percent": 0, "fourth": null, "fourth_percent": 0, "nitrogen": 0}, "nominal_atomic_percent": {"Al": 31.58, "O": 62.41, "Ta": 6.02}, "method": "One cell of this glass, which learned potentials quenched from the melt and DFT then relaxed. One cell's values scatter about the glass's. Springs kept the hot anions from pairing. So fast a quench leaves more disorder than a real glass has, and the composition may really crystallise or unmix. VASP then calculated the cells in r²SCAN+rVV10 at one k-point, without spin. A cell counts as relaxed if no force is over 0.15 eV/Å. A learned potential proposes how the ions follow a strain or a field, and directions in which it slides are pinned. That can leave one cell's modulus a fifth too high. The moduli are Voigt's averages, an upper bound. Neighbours are counted within 1.32 times the cation's usual distance to its three nearest anions, and their means are over the cations. The mean bond length averages each kind of bond's median. The formation energy is from the elements' crystals and molecules, whose runs had their own cutoff and k-meshes, with no correction. The electrons' responses are plain r²SCAN's. The spectrum is of independent electrons on a finer mesh, with the empty bands raised by HSE06's shift. Tauc's line is fitted where α is 30,000 to 200,000 per cm, and no gap is given where it ends well below the cells' lowest transitions. The index is at 633 nm, from ε∞ in a finite field, with that spectrum's dispersion.", "check_against_measurements": {"summary": "Against measurements on dense films and bulk glasses of oxides and oxynitrides, this method's mean error, and its root-mean-square error in a change, were: density 1% low and 5% (45 cases); Young's modulus 18% low and 21% (29 cases); index 1% high and 3% (34 cases); dielectric constant κ 3% low and 37% (76 cases); Tauc gap 13% low and 23% (31 cases, and 1 with no value). Over amorphous materials of all sorts, they were 1% high and 2% for 50 bond lengths, and 1% high and 13% for 53 coordination numbers. No formation energy or thermal conductivity was compared.", "properties": {"density": {"bar": "met", "least_change_taken_as_resolved": "12%"}, "Young's modulus": {"bar": "missed, with an error in a change of 21% (23% among films), against a bar of 11% and 64% for predicting no change", "least_change_taken_as_resolved": "26%"}, "refractive index": {"bar": "missed, with an error in a change of 4.1% among films, against a bar of 3.5% and 19% for predicting no change", "least_change_taken_as_resolved": "7%"}, "dielectric constant κ": {"bar": "missed, with an error in a change of 37% (45% among films), against a bar of 15% and 90% for predicting no change", "least_change_taken_as_resolved": "57%"}, "Tauc gap": {"bar": "missed, with an error in a change of 23%, against a bar of 9% and 39% for predicting no change", "least_change_taken_as_resolved": "26%"}, "mean bond length": {"bar": "missed, with an error in a change of 2.7% among films, against a bar of 2% and 22% for predicting no change", "least_change_taken_as_resolved": "4%"}, "mean coordination number": {"bar": "missed, with an error in a change of 13% (15% among films), against a bar of 10% and 69% for predicting no change", "least_change_taken_as_resolved": "17%"}}}, "atoms_in_the_cell": {"Al": 32, "O": 63, "Ta": 6}, "density_g_per_cm3": 4.346, "youngs_modulus_gpa": 143.529, "mean_coordination": 4.842, "mean_bond_length_angstrom": 1.859, "formation_energy_ev_per_atom": -3.182, "static_dielectric_constant": 10.437, "refractive_index": 1.776, "tauc_gap_ev": 5.31, "bulk_modulus_gpa": 122.623, "shear_modulus_gpa": 54.995, "electronic_dielectric_constant": 3.086, "hse06_gap_between_levels_at_gamma_ev": 5.118, "failures": [], "structure_from_the_learned_potential": {"cubic_cell_side_angstrom": 10.438, "positions_angstrom": {"Al": [[1.698, 5.825, 6.028], [8.982, 4.841, 6.079], [3.823, 5.007, 0.503], [2.663, 3.286, 5.424], [9.281, 3.203, 3.039], [1.143, 1.103, 4.12], [6.007, 6.826, 0.877], [6.781, 4.397, 9.734], [8.595, 8.359, 7.666], [4.922, 3.076, 7.672], [2.344, 10.232, 1.909], [6.576, 3.238, 1.67], [0.608, 7.656, 1.072], [10.067, 7.21, 5.028], [4.33, 5.97, 4.623], [5.989, 8.581, 8.627], [9.142, 9.913, 5.016], [5.307, 9.788, 0.788], [2.236, 7.343, 3.196], [8.883, 2.226, 5.702], [6.891, 1.169, 9.566], [3.37, 7.877, 10.235], [3.722, 8.006, 7.013], [3.487, 1.163, 9.769], [6.221, 6.011, 7.048], [2.285, 4.044, 8.642], [5.626, 3.062, 4.643], [3.552, 0.173, 5.11], [0.863, 7.69, 8.408], [0.896, 4.894, 0.999], [1.808, 2.596, 1.992], [8.907, 6.02, 9.783]], "O": [[7.683, 0.214, 0.44], [5.694, 4.843, 4.225], [3.886, 7.301, 3.667], [7.433, 9.704, 8.207], [9.013, 6.832, 3.711], [8.284, 1.704, 8.66], [0.46, 10.288, 5.25], [0.2, 3.579, 1.986], [8.053, 1.975, 2.368], [5.941, 4.519, 8.101], [5.784, 10.148, 2.402], [2.561, 4.038, 1.224], [3.582, 9.365, 0.801], [4.734, 6.628, 6.28], [9.916, 9.058, 0.766], [2.772, 0.118, 3.594], [3.265, 5.281, 9.32], [0.796, 4.032, 9.63], [10.037, 1.618, 0.081], [0.748, 0.884, 2.317], [8.753, 10.232, 3.212], [1.558, 6.296, 1.931], [1.628, 7.755, 9.979], [7.024, 7.31, 7.895], [9.989, 2.078, 4.345], [7.171, 9.803, 4.865], [10.325, 5.889, 6.191], [2.587, 0.138, 8.658], [7.832, 4.422, 2.248], [7.138, 2.191, 5.154], [1.521, 8.684, 2.253], [8.818, 4.225, 4.439], [1.924, 4.154, 6.9], [1.315, 7.186, 4.696], [8.608, 4.342, 9.294], [6.1, 8.434, 0.022], [5.381, 9.301, 6.973], [0.574, 1.729, 7.82], [5.508, 4.548, 0.833], [4.251, 8.032, 8.713], [4.226, 6.719, 0.809], [0.246, 9.249, 7.829], [5.943, 1.642, 7.731], [7.48, 5.739, 5.842], [8.616, 0.595, 6.33], [2.85, 5.045, 4.863], [9.58, 7.141, 8.576], [7.206, 6.083, 10.243], [2.104, 7.062, 7.286], [6.748, 2.737, 10.408], [2.918, 9.406, 6.245], [5.197, 0.574, 9.961], [4.455, 3.236, 5.966], [10.059, 6.17, 0.601], [9.22, 3.392, 6.948], [2.447, 1.442, 5.887], [2.123, 2.664, 3.781], [2.739, 1.364, 0.938], [3.568, 2.699, 8.776], [5.197, 0.776, 5.036], [9.093, 8.361, 5.935], [5.681, 2.411, 2.989], [6.582, 6.855, 2.521]], "Ta": [[9.347, 0.279, 1.301], [7.515, 5.719, 3.632], [9.767, 2.692, 8.944], [1.431, 0.171, 7.186], [6.858, 0.694, 3.464], [6.583, 0.263, 6.536]]}}, "structure_relaxed_by_dft": {"cubic_cell_side_angstrom": 10.415, "positions_angstrom": {"Al": [[1.714, 5.823, 6.014], [8.967, 4.841, 6.073], [3.815, 5.004, 0.521], [2.652, 3.283, 5.407], [9.251, 3.198, 3.024], [1.137, 1.098, 4.109], [5.995, 6.818, 0.889], [6.749, 4.395, 9.724], [8.618, 8.346, 7.652], [4.9, 3.079, 7.658], [2.343, 10.21, 1.897], [6.559, 3.23, 1.677], [0.597, 7.628, 1.074], [10.069, 7.206, 5.008], [4.333, 5.971, 4.607], [5.988, 8.559, 8.61], [9.107, 9.891, 5.002], [5.308, 9.774, 0.784], [2.245, 7.329, 3.178], [8.86, 2.239, 5.67], [6.865, 1.182, 9.552], [3.361, 7.861, 10.219], [3.739, 8.007, 7.001], [3.467, 1.148, 9.738], [6.214, 6.008, 7.039], [2.281, 4.041, 8.628], [5.611, 3.067, 4.638], [3.542, 0.169, 5.094], [0.865, 7.66, 8.392], [0.892, 4.877, 0.995], [1.799, 2.585, 1.982], [8.879, 6.004, 9.765]], "O": [[7.644, 0.214, 0.444], [5.686, 4.835, 4.214], [3.895, 7.302, 3.649], [7.436, 9.685, 8.175], [9.038, 6.8, 3.682], [8.258, 1.693, 8.644], [0.454, 10.248, 5.226], [0.192, 3.562, 1.974], [8.026, 1.968, 2.361], [5.925, 4.518, 8.078], [5.758, 10.112, 2.407], [2.555, 4.021, 1.219], [3.579, 9.355, 0.79], [4.732, 6.62, 6.264], [9.875, 9.016, 0.758], [2.765, 0.13, 3.579], [3.263, 5.272, 9.312], [0.79, 4.025, 9.609], [10.014, 1.602, 0.068], [0.736, 0.87, 2.303], [8.718, 10.208, 3.2], [1.562, 6.271, 1.931], [1.62, 7.742, 9.964], [7.032, 7.295, 7.885], [9.966, 2.063, 4.324], [7.159, 9.78, 4.869], [10.322, 5.872, 6.157], [2.563, 0.117, 8.636], [7.828, 4.407, 2.243], [7.114, 2.186, 5.148], [1.524, 8.664, 2.235], [8.783, 4.188, 4.447], [1.925, 4.153, 6.888], [1.339, 7.181, 4.684], [8.57, 4.326, 9.281], [6.096, 8.416, 0.023], [5.364, 9.28, 6.971], [0.557, 1.717, 7.778], [5.497, 4.548, 0.857], [4.248, 8.008, 8.704], [4.217, 6.713, 0.826], [0.206, 9.211, 7.814], [5.926, 1.654, 7.722], [7.47, 5.738, 5.827], [8.611, 0.61, 6.315], [2.858, 5.039, 4.847], [9.571, 7.093, 8.549], [7.186, 6.072, 10.236], [2.114, 7.056, 7.274], [6.71, 2.737, 10.392], [2.906, 9.382, 6.226], [5.178, 0.572, 9.925], [4.439, 3.221, 5.953], [10.031, 6.145, 0.605], [9.2, 3.389, 6.937], [2.427, 1.437, 5.866], [2.109, 2.668, 3.769], [2.728, 1.362, 0.929], [3.543, 2.686, 8.751], [5.188, 0.763, 5.034], [9.072, 8.335, 5.909], [5.659, 2.404, 2.991], [6.576, 6.858, 2.533]], "Ta": [[9.323, 0.27, 1.29], [7.515, 5.715, 3.629], [9.739, 2.695, 8.911], [1.411, 0.152, 7.154], [6.83, 0.689, 3.464], [6.583, 0.272, 6.542]]}}, "run_times": ["melt and quench on the learned potential PET-MAD-S 1.6 (with VASP's single points, to correct its pressure), 6 runs (101 atoms): 4,633 to 6,693 s each on 4 vCPUs (AMD EPYC).", "r²SCAN+rVV10 relaxation in VASP, 6 runs (101 atoms): 295 to 551 s each on 16 vCPUs (AMD EPYC).", "r²SCAN response to a field in VASP, 4 runs (101 atoms): 773 to 1,557 s each on 16 vCPUs (AMD EPYC, Intel Xeon).", "r²SCAN+rVV10 force constants in VASP, 4 runs (101 atoms): 485 to 791 s each on 16 vCPUs (AMD EPYC).", "r²SCAN+rVV10 elastic constants in VASP, 6 runs (101 atoms): 489 to 1,296 s each on 16 vCPUs (AMD EPYC, Intel Xeon).", "HSE06 levels in VASP, 4 runs (101 atoms): 134 to 227 s each on 16 vCPUs (AMD EPYC, Intel Xeon).", "r²SCAN optical spectrum in VASP, 4 runs (101 atoms): 430 to 636 s each on 16 vCPUs (AMD EPYC)."]}